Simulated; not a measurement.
{"title": "Infrared bands before and after a step. Dissociative adsorption, on bare β-Ga₂O₃(010): HfCl₄ dissociates at its bond to Cl", "sort": "dissociative adsorption", "process": "Steps of this sort occur in chemical vapour and atomic layer deposition. These molecules and this surface are one of many combinations that were calculated for comparison, and need not be a working process.", "equation": "HfCl₄ → HfCl₃* + Cl*", "notation": "A star marks what is bound to the surface.", "surface": "bare β-Ga₂O₃(010)", "molecules": ["HfCl₄, hafnium tetrachloride"], "series": [{"series": "on several surfaces: HfCl₄ dissociates at its bond to Cl", "what_changes": "the surface", "here": "bare β-Ga₂O₃(010)"}, {"series": "on bare β-Ga₂O₃(010): MCl₄ dissociates at its bond to Cl", "what_changes": "the central atom M", "here": "Hf"}, {"series": "on bare β-Ga₂O₃(010): HfL₄ dissociates at its bond to L", "what_changes": "the ligand L", "here": "Cl"}], "method": {"structures": "The slab was cut from the bulk crystal, with 6 planes, of which the lowest 2 are held. Its back is bare and relaxed. The cell has r²SCAN+rVV10's own lattice constants. A learned potential (or in a few steps a rule) proposed the step's product, and r²SCAN+rVV10 in our DFT code relaxed it and the surface before the step. Lower forms may exist. The periodic cell is 11.59 by 12.21 Å at 104°, with about 10 Å of vacuum along z. For this record each method relaxed all but the 40 held atoms again, in that same cell, by our quasi-Newton optimiser on VASP's forces, to 0.015 eV/Å unless a doubt says otherwise.", "dft": "Plane-wave PAW DFT in VASP 6.6.1, with a cutoff of 520 eV, the Γ point alone, Gaussian smearing of 0.01 eV, a dipole correction, and no spin unless a note says so. A value is r²SCAN+rVV10's unless it names another method.", "vibrations": "Each method's force constants are from central differences of its forces, at ±0.03 Å, or ±0.015 Å for an H on C, N, O, F or another H. Only the atoms whose positions are listed move: the added and the reacting groups, some other groups whose bond to H the step stretches, shortens or turns, and some of the atoms that hold them. The others are held in place, and atoms that a translation of the slab relates share their constants.", "bands": "A band gathers nearby modes with one assignment, and gives their summed intensity and their mean wavenumber, weighted by the intensities of r²SCAN+rVV10's modes. Another method's modes, and those with every moving H replaced by D, are matched by overlap, and left out where that is poor. Modes under 300 cm⁻¹ aren't given, nor the slab's own, nor most that are dark because like groups move out of phase. A band's coupling is the kinetic energy that the held neighbours would have as free masses, as a share of its own. It's stated from 4%, where the band is less sure, and the band is left out from 8%, or from 30% for a ligand's own motion. Some that are given still lie among the slab's own phonons, and would mix with them.", "assignments": "Our code makes the assignments, by each bond's share of the potential energy and the bends' kinetic energies. Shares are rough for bends, and for bonds in a ring or a bridge, so a name with a share under half is unsure too. “On” lists a group's bonded neighbours, and a dash says nothing of a bond's order. Symmetric and antisymmetric compare a bridge's bonds to like atoms, and otherwise the like bonds of the atom that is named first. A skeletal bend changes the directions of the named atom's bonds to heavy atoms. Its share is scaled down above 1100 cm⁻¹, where such motion is mostly recoil. A force constant is the Cartesian one between the bond's two atoms, along the bond, and not a valence one.", "intensities": "An intensity is the usual double-harmonic one, per mole of cells, for only the named directions of the field. The normal one is from the slope of the whole cell's dipole, so it includes the slab's screening, and is that for a field in the vacuum. The in-plane one sums both directions, from PBEsol's Born charges by perturbation theory, with no dipole correction. These are rough on so few k-points, and what their sum misses zero by is taken off the slab's own heavy atoms. "}, "known_errors": ["Against 27 measured bands of groups on oxides and nitrides, mostly as powders or films, r²SCAN+rVV10's wavenumbers (with anharmonicity for stretches of H, and otherwise harmonic) are a median 1.5% off, or 27 cm⁻¹, with 11 too high. 25 are within 6%, and the worst is 9% off. Of 24 differences of 20 cm⁻¹ or more between like bands, 19 have the right sign, and their median error is 60%. 2 more measured bands couldn't be matched with a calculated one. 1 hadn't finished, and couldn't turn the verdict. That missed our marks, which were a median of 2.5%, nine in ten within 6%, four signs in five, and differences to 50%.", "Intensities weren't checked on surfaces. In 21 measured bands of 8 small gases, r²SCAN+rVV10's are a median 18% off, and lie between 0.7 and 1.6 times the measured ones, which are themselves unsure by 10 to 20%.", "On 10 structures, letting one more shell of atoms move moved the bands above 1200 cm⁻¹ by a median of under 0.1% (at most 0.9%), and moved or split the lower ones by a median 0.7% (at most 7.4%). The former's intensities of over 10 km/mol changed by a median of under 1% (at most 87%).", "On 10 structures, a cutoff of 800 eV with finer grids (or on a metal a finer k-mesh and semicore shells) moved the bands above 1200 cm⁻¹ by a median 0.4% (at most 0.9%), and moved or split the lower ones by a median 0.2% (at most 2.1%). The former's intensities of over 10 km/mol changed by a median 3% (at most 25%).", "Wavenumbers are unscaled, and are for this one structure at rest, with its periodic images moving in phase. Overtones, Fermi resonances, line widths, temperature, other conformers and sites, and coupling to groups that are held are all left out."], "doubts": ["Some of these results are doubtful; see the notes after them."], "after_the_step": {"moving_atoms": "Ga₆HfO₂Cl₄", "modes_given": "3 of 39", "bands": [{"assignment": "Hf–O stretch of O on Ga and Hf", "at": "O115", "share_percent": 53, "mixed_with": "Ga–O stretch of O on Ga and Hf (32%)", "modes": 1, "harmonic_per_cm": {"r²SCAN+rVV10": 910, "rev-vdW-DF2": 882, "PBEsol": 894}, "normal_intensity_km_per_mol": {"r²SCAN+rVV10": 77, "rev-vdW-DF2": 70, "PBEsol": 70}, "in_plane_intensity_km_per_mol": {"PBEsol": 630}, "bond_Å": {"r²SCAN+rVV10": 1.873, "rev-vdW-DF2": 1.882, "PBEsol": 1.875}, "force_constant_eV_per_Å2": 26.8}, {"assignment": "Hf–O stretch of O on two Ga and Hf", "at": "O111", "share_percent": 45, "mixed_with": "Ga–O stretch of O on two Ga and Hf (26%); skeletal bend at Ga on five O (18%)", "modes": 1, "harmonic_per_cm": {"r²SCAN+rVV10": 658, "rev-vdW-DF2": 635, "PBEsol": 641}, "normal_intensity_km_per_mol": {"r²SCAN+rVV10": 26, "rev-vdW-DF2": 25, "PBEsol": 26}, "in_plane_intensity_km_per_mol": {"PBEsol": 560}, "bond_Å": {"r²SCAN+rVV10": 2.016, "rev-vdW-DF2": 2.024, "PBEsol": 2.017}, "force_constant_eV_per_Å2": 12.7}, {"assignment": "Hf–Cl stretch of Cl on Hf", "at": "Cl123", "modes": 1, "harmonic_per_cm": {"r²SCAN+rVV10": 394, "rev-vdW-DF2": 382, "PBEsol": 388}, "normal_intensity_km_per_mol": {"r²SCAN+rVV10": 19, "rev-vdW-DF2": 16, "PBEsol": 14}, "in_plane_intensity_km_per_mol": {"PBEsol": 13}, "bond_Å": {"r²SCAN+rVV10": 2.31, "rev-vdW-DF2": 2.319, "PBEsol": 2.306}, "force_constant_eV_per_Å2": 16.1}], "strongest_left_out_for_their_coupling": ["Ga–Cl stretch of Cl on Ga and Hf", "skeletal bend at Ga on Cl and three O", "Ga–O stretch of O on Ga and Hf", "Hf–Cl stretch of Cl on Ga and Hf", "antisymmetric Ga–O stretch of O on two Ga and Hf"], "agreement": "rev-vdW-DF2's wavenumbers lie a mean 3.2% below r²SCAN+rVV10's. PBEsol's wavenumbers lie a mean 2.0% below r²SCAN+rVV10's.", "positions_Å": "Ga85 1.67 10.00 10.90; Ga101 1.49 13.27 12.41; Ga102 6.96 12.97 12.47; Ga103 -2.14 11.40 12.66; Ga104 4.45 10.71 12.52; Ga107 -0.09 7.56 12.25; O111 2.66 10.08 12.70; O115 0.13 8.97 13.35; Hf121 1.32 10.13 14.20; Cl122 5.65 11.86 14.12; Cl123 2.26 9.06 16.02; Cl124 2.07 12.51 14.56; Cl125 -0.91 11.46 14.57"}, "notes": ["No bands were calculated before the step, where the reacting site has only bare atoms."], "notes_on_the_results": {"doubts": ["In the step, several of the slab's own bonds changed too. The equation doesn't show that."]}, "run_times": ["r²SCAN+rVV10 relaxation in VASP, after a rough warm-up in PBEsol (125 atoms): 2,982 s on 32 vCPUs (AMD EPYC).", "r²SCAN+rVV10 force constants and dipole derivatives by finite differences in VASP, after a rough warm-up in PBEsol, 4 runs (125 atoms): 1,841 to 10,635 s each on 32 vCPUs (AMD EPYC).", "rev-vdW-DF2 relaxation in VASP, after a rough warm-up in PBEsol (125 atoms): 1,130 s on 32 vCPUs (AMD EPYC).", "rev-vdW-DF2 force constants and dipole derivatives by finite differences in VASP, after a rough warm-up in PBEsol, 2 runs (125 atoms): 5,733 to 10,543 s each on 32 vCPUs (AMD EPYC).", "PBEsol relaxation in VASP, after a rough warm-up in PBEsol (125 atoms): 1,121 s on 16 vCPUs (AMD EPYC).", "PBEsol force constants and dipole derivatives by finite differences in VASP, after a rough warm-up in PBEsol, 2 runs (125 atoms): 5,492 to 7,882 s each on 16 vCPUs (AMD EPYC).", "a run of VASP, with no result as it passed its time limit: 43,204 s on 16 vCPUs (AMD EPYC).", "PBEsol Born charges by perturbation theory in VASP, after a rough warm-up in PBEsol (125 atoms): 23,875 s on 32 vCPUs (AMD EPYC)."]}